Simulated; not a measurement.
{"material": "amorphous Sn₆₉Ga₁₄Si₁₁In₆ oxide", "family": "amorphous oxide semiconductors", "design": {"base": "Sn", "second": "In", "second_percent": 6, "third": "Si", "third_percent": 11, "fourth": "Ga", "fourth_percent": 14}, "nominal_atomic_percent": {"Ga": 4.83, "In": 2.07, "O": 65.52, "Si": 3.79, "Sn": 23.79}, "method": "One cell of this glass, which learned potentials quenched from the melt and DFT then relaxed. One cell's values scatter about the glass's. Springs kept the hot anions from pairing. So fast a quench leaves more disorder than a real glass has, and the composition may really crystallise or unmix. VASP then calculated the cells in r²SCAN+rVV10 at one k-point, without spin. A cell counts as relaxed if no force is over 0.15 eV/Å. A learned potential proposes how the ions follow a strain or a field, and directions in which it slides are pinned. That can leave one cell's modulus a fifth too high. The moduli are Voigt's averages, an upper bound. Neighbours are counted within 1.32 times the cation's usual distance to its three nearest anions, and their means are over the cations. The mean bond length averages each kind of bond's median. The formation energy is from the elements' crystals and molecules, whose runs had their own cutoff and k-meshes, with no correction. The electrons' responses are plain r²SCAN's. The spectrum is of independent electrons on a finer mesh, with the empty bands raised by HSE06's shift. Tauc's line is fitted where α is 30,000 to 200,000 per cm, and no gap is given where it ends well below the cells' lowest transitions. The index is at 633 nm, from ε∞ in a finite field, with that spectrum's dispersion.", "check_against_measurements": {"summary": "Against measurements on dense films and bulk glasses of oxides and oxynitrides, this method's mean error, and its root-mean-square error in a change, were: density 1% low and 5% (45 cases); Young's modulus 18% low and 21% (29 cases); index 1% high and 3% (34 cases); dielectric constant κ 3% low and 37% (76 cases); Tauc gap 13% low and 23% (31 cases, and 1 with no value). Over amorphous materials of all sorts, they were 1% high and 2% for 50 bond lengths, and 1% high and 13% for 53 coordination numbers. No formation energy or thermal conductivity was compared.", "properties": {"density": {"bar": "met", "least_change_taken_as_resolved": "12%"}, "Young's modulus": {"bar": "missed, with an error in a change of 21% (23% among films), against a bar of 11% and 64% for predicting no change", "least_change_taken_as_resolved": "26%"}, "refractive index": {"bar": "missed, with an error in a change of 4.1% among films, against a bar of 3.5% and 19% for predicting no change", "least_change_taken_as_resolved": "7%"}, "dielectric constant κ": {"bar": "missed, with an error in a change of 37% (45% among films), against a bar of 15% and 90% for predicting no change", "least_change_taken_as_resolved": "57%"}, "mean bond length": {"bar": "missed, with an error in a change of 2.7% among films, against a bar of 2% and 22% for predicting no change", "least_change_taken_as_resolved": "4%"}, "mean coordination number": {"bar": "missed, with an error in a change of 13% (15% among films), against a bar of 10% and 69% for predicting no change", "least_change_taken_as_resolved": "17%"}}}, "atoms_in_the_cell": {"Ga": 4, "In": 2, "O": 65, "Si": 4, "Sn": 24}, "density_g_per_cm3": 5.911, "youngs_modulus_gpa": 103.034, "mean_coordination": 5.382, "mean_bond_length_angstrom": 2.013, "formation_energy_ev_per_atom": -1.891, "bulk_modulus_gpa": 101.677, "shear_modulus_gpa": 38.702, "failures": [], "structure_from_the_learned_potential": {"cubic_cell_side_angstrom": 10.836, "positions_angstrom": {"Ga": [[4.365, 4.961, 5.055], [5.261, 8.925, 5.474], [1.184, 7.758, 9.145], [1.779, 4.636, 9.469]], "In": [[6.175, 2.611, 3.456], [4.968, 0.373, 10.413]], "O": [[9.148, 0.201, 0.573], [8.744, 6.556, 4.218], [0.757, 3.768, 4.119], [2.381, 8.013, 5.269], [6.502, 4.829, 4.033], [1.577, 3.217, 10.605], [0.752, 6.832, 3.11], [10.451, 0.599, 4.763], [10.431, 5.141, 1.567], [8.066, 8.715, 9.711], [2.459, 7.77, 1.485], [5.84, 10.221, 8.75], [1.247, 6.229, 10.313], [3.653, 4.4, 9.493], [0.107, 8.582, 10.421], [5.315, 0.774, 4.218], [2.741, 3.628, 2.422], [3.048, 0.262, 2.777], [2.267, 2.09, 4.803], [0.068, 5.732, 5.668], [6.072, 0.81, 1.444], [10.757, 2.644, 6.501], [3.953, 10.425, 6.205], [9.022, 10.66, 8.021], [5.568, 1.903, 7.041], [6.835, 9.641, 6.4], [7.504, 5.349, 1.038], [6.49, 7.552, 4.842], [7.731, 1.697, 8.935], [7.866, 2.839, 0.346], [3.076, 8.086, 9.427], [4.635, 3.2, 4.693], [3.48, 1.614, 0.489], [4.619, 9.473, 0.778], [4.803, 8.118, 7.163], [3.194, 2.883, 7.15], [4.211, 6.05, 3.535], [1.312, 10.678, 0.701], [9.097, 6.031, 9.938], [9.653, 3.662, 9.167], [0.115, 0.856, 9.256], [1.519, 8.874, 7.631], [6.722, 4.212, 8.963], [6.755, 9.692, 2.912], [10.632, 7.176, 7.938], [4.321, 5.731, 0.834], [0.917, 1.643, 2.532], [9.129, 7.699, 1.513], [2.72, 5.316, 5.701], [9.1, 9.714, 3.28], [0.883, 4.75, 7.926], [8.333, 1.753, 6.42], [5.427, 2.356, 9.863], [0.843, 9.789, 3.136], [3.169, 0.207, 9.093], [9.024, 3.854, 3.804], [4.347, 8.823, 3.81], [5.897, 7.359, 9.9], [7.771, 6.889, 7.422], [10.334, 8.827, 5.31], [5.476, 5.113, 6.579], [8.58, 4.556, 6.543], [5.432, 3.599, 1.766], [7.997, 1.597, 3.47], [6.414, 7.42, 1.862]], "Si": [[1.8, 2.741, 3.355], [1.55, 0.143, 2.259], [6.978, 2.851, 9.817], [10.433, 9.954, 4.192]], "Sn": [[7.669, 7.162, 0.142], [4.859, 10.375, 2.641], [7.947, 0.223, 2.068], [0.714, 7.572, 6.165], [9.552, 5.475, 7.991], [0.318, 7.13, 1.127], [9.454, 2.269, 4.839], [2.794, 7.475, 3.46], [6.615, 8.339, 8.177], [9.651, 1.899, 8.053], [1.527, 3.865, 6.188], [4.954, 3.697, 8.007], [4.035, 1.543, 5.657], [3.416, 9.462, 7.873], [7.011, 0.526, 7.383], [7.285, 5.835, 5.697], [5.797, 5.524, 2.264], [9.641, 10.019, 9.821], [7.826, 8.053, 3.305], [9.119, 4.361, 0.285], [10.314, 5.345, 3.748], [1.828, 1.225, 10.236], [4.131, 7.621, 0.192], [3.728, 3.597, 0.667]]}}, "structure_relaxed_by_dft": {"cubic_cell_side_angstrom": 10.821, "positions_angstrom": {"Ga": [[4.366, 4.949, 5.047], [5.253, 8.917, 5.462], [1.179, 7.746, 9.131], [1.764, 4.623, 9.464]], "In": [[6.173, 2.593, 3.433], [4.962, 0.377, 10.395]], "O": [[9.123, 0.189, 0.55], [8.728, 6.538, 4.199], [0.747, 3.754, 4.127], [2.367, 8.02, 5.271], [6.49, 4.815, 4.028], [1.534, 3.204, 10.597], [0.754, 6.822, 3.104], [10.448, 0.604, 4.765], [10.422, 5.127, 1.564], [8.061, 8.698, 9.695], [2.457, 7.781, 1.488], [5.845, 10.206, 8.739], [1.252, 6.223, 10.313], [3.645, 4.384, 9.491], [0.111, 8.578, 10.413], [5.329, 0.754, 4.232], [2.712, 3.637, 2.415], [3.056, 0.293, 2.783], [2.266, 2.078, 4.802], [0.067, 5.73, 5.659], [6.064, 0.833, 1.449], [10.751, 2.63, 6.503], [3.935, 10.413, 6.193], [9.013, 10.634, 7.985], [5.561, 1.901, 7.029], [6.829, 9.626, 6.382], [7.489, 5.332, 1.031], [6.487, 7.543, 4.829], [7.728, 1.684, 8.932], [7.863, 2.822, 0.364], [3.073, 8.066, 9.403], [4.625, 3.185, 4.663], [3.477, 1.626, 0.486], [4.614, 9.469, 0.772], [4.791, 8.1, 7.153], [3.189, 2.887, 7.146], [4.203, 6.044, 3.528], [1.331, 10.65, 0.702], [9.097, 6.027, 9.935], [9.64, 3.653, 9.158], [0.114, 0.854, 9.245], [1.498, 8.892, 7.622], [6.727, 4.211, 8.969], [6.749, 9.673, 2.884], [10.599, 7.176, 7.935], [4.302, 5.729, 0.839], [0.903, 1.633, 2.528], [9.119, 7.686, 1.511], [2.709, 5.316, 5.683], [9.099, 9.709, 3.261], [0.875, 4.755, 7.914], [8.313, 1.765, 6.407], [5.421, 2.347, 9.832], [0.857, 9.768, 3.145], [3.165, 0.21, 9.074], [9.004, 3.85, 3.789], [4.334, 8.811, 3.797], [5.883, 7.349, 9.888], [7.76, 6.871, 7.41], [10.296, 8.804, 5.299], [5.477, 5.092, 6.579], [8.577, 4.539, 6.523], [5.421, 3.593, 1.759], [8.002, 1.589, 3.464], [6.411, 7.412, 1.859]], "Si": [[1.792, 2.73, 3.356], [1.557, 0.138, 2.262], [6.976, 2.84, 9.815], [10.422, 9.943, 4.192]], "Sn": [[7.658, 7.149, 0.14], [4.857, 10.366, 2.636], [7.941, 0.227, 2.058], [0.699, 7.571, 6.165], [9.531, 5.467, 7.983], [0.315, 7.126, 1.126], [9.448, 2.275, 4.837], [2.783, 7.465, 3.465], [6.607, 8.324, 8.165], [9.638, 1.896, 8.045], [1.525, 3.866, 6.188], [4.952, 3.686, 8.012], [4.033, 1.54, 5.648], [3.404, 9.446, 7.857], [7.006, 0.524, 7.365], [7.28, 5.821, 5.682], [5.794, 5.517, 2.258], [9.631, 9.998, 9.785], [7.826, 8.047, 3.298], [9.11, 4.349, 0.285], [10.304, 5.335, 3.742], [1.826, 1.222, 10.224], [4.12, 7.617, 0.195], [3.715, 3.606, 0.674]]}}, "run_times": ["melt and quench on the learned potential PET-MAD-S 1.6 (with VASP's single points, to correct its pressure), 6 runs (96 to 101 atoms): 3,812 to 7,256 s each on 16 vCPUs (AMD EPYC).", "r²SCAN+rVV10 relaxation in VASP, 6 runs (96 to 101 atoms): 793 to 1,284 s each on 16 vCPUs (AMD EPYC, Intel Xeon).", "r²SCAN response to a field in VASP, 4 runs (96 to 101 atoms): 1,578 to 2,891 s each on 16 vCPUs (AMD EPYC, Intel Xeon).", "r²SCAN+rVV10 force constants in VASP, 4 runs (96 to 101 atoms): 1,697 to 2,220 s each on 16 vCPUs (AMD EPYC, Intel Xeon).", "r²SCAN+rVV10 elastic constants in VASP, 6 runs (96 to 101 atoms): 2,208 to 2,892 s each on 16 vCPUs (AMD EPYC, Intel Xeon).", "HSE06 levels in VASP, 4 runs (96 to 101 atoms): 296 to 401 s each on 16 vCPUs (AMD EPYC, Intel Xeon).", "r²SCAN optical spectrum in VASP, 4 runs (96 to 101 atoms): 1,487 to 1,910 s each on 16 vCPUs (AMD EPYC, Intel Xeon)."]}